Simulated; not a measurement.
{"material": "amorphous Mg₀.₇In₀.₃O₁.₁₅ on Ge", "family": "amorphous insulators on silicon, germanium and other cubic channels", "design": {"channel": "Ge", "host": "Mg", "guest": "In", "share": 0.3, "nitrogen": 0}, "what": "one cell of amorphous Mg₀.₇In₀.₃O₁.₁₅", "formula": "In18Mg42O69", "method": "Quenched from the melt with the learned potential PET-MAD, which also gave the vibrations, and relaxed with its cell in r²SCAN (our DFT code). The gap with vibrations is from one snapshot, so its difference from the gap at rest is noisy. A gap is at Γ. It passes over one filled level for every 20 anions, and up to as many empty ones that are spread over fewer than ten atoms. The optical permittivity is from r²SCAN in VASP.", "check_against_measurements": {"summary": "This method failed its check, against internal photoemission from one group on 12 channels and photoemission from seven groups on silicon. Between channels, a change in the insulator's conduction edge over the channel's valence edge was 0.68 eV off (root mean square), where 0.5 was allowed and predicting no change gives 0.70. A change of insulator was 0.69 eV off for electrons, against 0.64, and 0.87 for holes, against 0.92. Without silica, both were about twice as far off as predicting no change. Against internal photoemission, the conduction edges of insulators other than silica lay 0.5 eV too low on silicon, on average, and 0.5 eV too high on germanium. Barriers for holes were 0.7 eV too high on average, and Al₂O₃'s and HfO₂'s on silicon 0.9 to 2.3 eV too high. Nine of the alloy channels weren't compared, SiGe among them. The channel's gap, which the barrier for electrons subtracts, is unchecked, as are the density, the permittivity and the bonds.", "properties": {}}, "caveats": ["By our own rule, a cell is partly crystallised if its cations' strongest Bragg peak is over half a perfect crystal's. Glassy ones have 0.15 to 0.4 of it, and some lie between.", "The hybrid's gaps of these glasses can miss those of real films by about 2 eV either way. Silica's is 9.9 eV against a measured 8.9 (Afanas'ev and Stesmans, 2000)."], "quench_ps": 14.4, "partly_crystallised": false, "density_g_cm3": 4.268, "optical_permittivity_zz": 3.38, "gap_ev": {"r2scan": 2.132, "hse06": 3.117, "dielectric_dependent_pbe0": 4.266, "dielectric_dependent_pbe0_with_vibrations": 4.002}, "cations": {"In": {"anions_around": 5.0, "median_bond_angstrom": 2.137}, "Mg": {"anions_around": 4.381, "median_bond_angstrom": 2.012}}, "largest_force_left_ev_angstrom": 0.046, "structure_from_learned_potential": {"lattice_angstrom": [[11.759, 0.0, 0.0], [0.0, 11.759, 0.0], [0.0, 0.0, 11.759]], "sites_fractional": [["O", 0.3069, 0.7478, 0.4925], ["O", 0.2225, 0.0992, 0.8332], ["In", 0.5997, 0.6025, 0.7685], ["O", 0.9642, 0.8413, 0.6237], ["O", 0.5825, 0.6533, 0.3635], ["Mg", 0.8687, 0.7549, 0.0585], ["O", 0.8669, 0.8324, 0.2064], ["Mg", 0.38, 0.973, 0.0026], ["O", 0.8608, 0.329, 0.6928], ["In", 0.8471, 0.7245, 0.5666], ["O", 0.3543, 0.8771, 0.8664], ["Mg", 0.5045, 0.5317, 0.2669], ["O", 0.3825, 0.6342, 0.0346], ["In", 0.2198, 0.1478, 0.6674], ["O", 0.8049, 0.4544, 0.267], ["In", 0.9531, 0.2353, 0.3251], ["O", 0.4078, 0.2166, 0.7278], ["Mg", 0.3473, 0.2466, 0.0102], ["Mg", 0.9576, 0.3428, 0.8313], ["O", 0.9116, 0.7238, 0.8918], ["In", 0.5628, 0.0243, 0.3334], ["In", 0.7402, 0.4857, 0.1049], ["In", 0.8283, 0.226, 0.0274], ["In", 0.5991, 0.7286, 0.5367], ["O", 0.1594, 0.5043, 0.0979], ["O", 0.55, 0.1739, 0.2443], ["Mg", 0.6846, 0.1825, 0.4917], ["O", 0.2376, 0.9593, 0.6206], ["O", 0.4012, 0.3652, 0.1161], ["Mg", 0.9829, 0.0249, 0.9057], ["In", 0.8993, 0.9987, 0.6494], ["O", 0.2859, 0.2981, 0.3101], ["O", 0.702, 0.5471, 0.5371], ["O", 0.4803, 0.8713, 0.3625], ["O", 0.6775, 0.3128, 0.0979], ["O", 0.1779, 0.5271, 0.5343], ["Mg", 0.4946, 0.8644, 0.7807], ["O", 0.618, 0.3007, 0.5872], ["Mg", 0.6794, 0.3807, 0.8834], ["In", 0.1481, 0.9263, 0.2692], ["Mg", 0.3789, 0.8896, 0.2206], ["Mg", 0.4589, 0.4868, 0.02], ["O", 0.2831, 0.2104, 0.5181], ["Mg", 0.6255, 0.9756, 0.6078], ["Mg", 0.5442, 0.7242, 0.0303], ["Mg", 0.2273, 0.9416, 0.7902], ["Mg", 0.0205, 0.5113, 0.4562], ["O", 0.9743, 0.1974, 0.9192], ["O", 0.1518, 0.7112, 0.6861], ["O", 0.0283, 0.5006, 0.8304], ["O", 0.7475, 0.5144, 0.7996], ["O", 0.5262, 0.449, 0.8654], ["O", 0.086, 0.101, 0.2962], ["Mg", 0.0822, 0.5569, 0.6782], ["In", 0.3668, 0.9231, 0.5014], ["Mg", 0.6532, 0.9211, 0.0927], ["O", 0.7551, 0.093, 0.6157], ["O", 0.5412, 0.0887, 0.4987], ["O", 0.2768, 0.3582, 0.8999], ["O", 0.255, 0.9424, 0.114], ["Mg", 0.8857, 0.5607, 0.9018], ["O", 0.4948, 0.607, 0.6199], ["Mg", 0.1247, 0.8346, 0.5665], ["O", 0.5147, 0.7194, 0.8614], ["Mg", 0.8066, 0.4807, 0.6457], ["Mg", 0.7558, 0.8291, 0.3337], ["Mg", 0.7244, 0.2371, 0.6959], ["O", 0.0015, 0.9976, 0.0684], ["Mg", 0.7814, 0.8095, 0.8412], ["Mg", 0.2139, 0.3525, 0.1649], ["O", 0.3085, 0.5573, 0.7834], ["In", 0.312, 0.6324, 0.623], ["O", 0.7211, 0.0668, 0.0326], ["O", 0.1946, 0.2186, 0.0613], ["O", 0.0942, 0.8147, 0.3998], ["O", 0.0849, 0.7791, 0.1564], ["O", 0.7003, 0.9629, 0.2494], ["O", 0.8853, 0.5867, 0.0773], ["O", 0.7159, 0.8619, 0.4987], ["Mg", 0.0618, 0.1468, 0.128], ["O", 0.8468, 0.9713, 0.8195], ["Mg", 0.588, 0.169, 0.0817], ["Mg", 0.98, 0.7416, 0.2941], ["Mg", 0.0604, 0.7532, 0.8258], ["Mg", 0.5082, 0.1391, 0.8278], ["O", 0.2999, 0.7488, 0.2596], ["O", 0.0247, 0.3454, 0.4495], ["O", 0.4959, 0.8614, 0.612], ["O", 0.4579, 0.1267, 0.9858], ["In", 0.998, 0.2686, 0.6002], ["Mg", 0.4553, 0.2302, 0.5697], ["O", 0.8373, 0.393, 0.9578], ["In", 0.2277, 0.6728, 0.1184], ["O", 0.0894, 0.9064, 0.8665], ["O", 0.0454, 0.3305, 0.2042], ["In", 0.9932, 0.4939, 0.1847], ["O", 0.562, 0.3967, 0.3454], ["O", 0.1779, 0.6931, 0.9393], ["O", 0.3539, 0.5474, 0.3542], ["In", 0.1839, 0.5114, 0.918], ["Mg", 0.2297, 0.151, 0.371], ["O", 0.5844, 0.5653, 0.1112], ["In", 0.2829, 0.4066, 0.4498], ["O", 0.4061, 0.4023, 0.5778], ["O", 0.0338, 0.0996, 0.6011], ["Mg", 0.6939, 0.31, 0.2769], ["O", 0.6703, 0.2177, 0.8488], ["Mg", 0.4459, 0.3007, 0.2613], ["Mg", 0.3427, 0.7073, 0.8878], ["Mg", 0.7353, 0.567, 0.3748], ["Mg", 0.4209, 0.7094, 0.3681], ["Mg", 0.1508, 0.2293, 0.8975], ["Mg", 0.5621, 0.449, 0.5193], ["O", 0.587, 0.9999, 0.7793], ["Mg", 0.7146, 0.0538, 0.8667], ["O", 0.1084, 0.2957, 0.735], ["O", 0.7895, 0.2287, 0.3843], ["Mg", 0.2021, 0.6702, 0.3773], ["In", 0.3871, 0.3915, 0.7607], ["O", 0.7098, 0.7965, 0.999], ["O", 0.4934, 0.8815, 0.0956], ["O", 0.7144, 0.7391, 0.6986], ["Mg", 0.8602, 0.9976, 0.1665], ["O", 0.0606, 0.5889, 0.3177], ["O", 0.8902, 0.1622, 0.1752], ["O", 0.2985, 0.9998, 0.3502], ["O", 0.9401, 0.5661, 0.5928], ["O", 0.8442, 0.6928, 0.391], ["Mg", 0.1198, 0.8853, 0.0292]]}, "structure_after_r2scan": {"lattice_angstrom": [[11.626, -0.174, 0.137], [-0.174, 11.777, -0.144], [0.137, -0.144, 11.917]], "sites_fractional": [["O", 0.3102, 0.7465, 0.4916], ["O", 0.2145, 0.1015, 0.8299], ["In", 0.6007, 0.6038, 0.7692], ["O", 0.9656, 0.8395, 0.6242], ["O", 0.5856, 0.6555, 0.3668], ["Mg", 0.8712, 0.7554, 0.0635], ["O", 0.872, 0.8288, 0.2152], ["Mg", 0.3827, 0.9717, 0.0037], ["O", 0.8611, 0.3295, 0.6936], ["In", 0.8519, 0.7154, 0.5706], ["O", 0.3554, 0.8791, 0.8657], ["Mg", 0.5048, 0.5293, 0.2706], ["O", 0.3849, 0.6365, 0.0303], ["In", 0.2171, 0.1459, 0.6658], ["O", 0.8012, 0.4582, 0.2674], ["In", 0.9508, 0.2342, 0.321], ["O", 0.4072, 0.2189, 0.7248], ["Mg", 0.3426, 0.2491, 0.007], ["Mg", 0.9548, 0.342, 0.8306], ["O", 0.913, 0.7222, 0.8959], ["In", 0.5707, 0.0306, 0.3318], ["In", 0.7377, 0.4842, 0.1071], ["In", 0.8284, 0.2252, 0.0306], ["In", 0.6018, 0.7319, 0.5405], ["O", 0.1594, 0.5054, 0.0964], ["O", 0.536, 0.1666, 0.2367], ["Mg", 0.6894, 0.1864, 0.4942], ["O", 0.2416, 0.959, 0.6224], ["O", 0.3991, 0.3649, 0.1165], ["Mg", 0.985, 0.0204, 0.9024], ["In", 0.8935, 0.9927, 0.6443], ["O", 0.2791, 0.296, 0.3098], ["O", 0.7055, 0.5479, 0.5368], ["O", 0.4837, 0.8769, 0.3584], ["O", 0.6785, 0.3101, 0.1066], ["O", 0.1799, 0.521, 0.5362], ["Mg", 0.4966, 0.8656, 0.7771], ["O", 0.6236, 0.3065, 0.5878], ["Mg", 0.6781, 0.3837, 0.8794], ["In", 0.1492, 0.921, 0.2719], ["Mg", 0.3817, 0.8943, 0.2208], ["Mg", 0.4556, 0.4881, 0.0215], ["O", 0.2824, 0.2085, 0.5171], ["Mg", 0.6232, 0.9813, 0.6042], ["Mg", 0.547, 0.727, 0.0298], ["Mg", 0.2303, 0.9436, 0.7905], ["Mg", 0.0255, 0.5018, 0.4569], ["O", 0.9695, 0.1959, 0.9147], ["O", 0.1525, 0.7089, 0.6859], ["O", 0.0284, 0.5015, 0.8312], ["O", 0.7485, 0.5161, 0.7975], ["O", 0.5243, 0.4519, 0.866], ["O", 0.0814, 0.0945, 0.2935], ["Mg", 0.0825, 0.5518, 0.6786], ["In", 0.369, 0.9248, 0.4988], ["Mg", 0.6567, 0.9282, 0.0919], ["O", 0.7585, 0.098, 0.613], ["O", 0.5424, 0.0917, 0.4973], ["O", 0.2761, 0.361, 0.9006], ["O", 0.2557, 0.9418, 0.1157], ["Mg", 0.8849, 0.5596, 0.9041], ["O", 0.4964, 0.6092, 0.6234], ["Mg", 0.1271, 0.832, 0.5689], ["O", 0.5205, 0.7262, 0.8615], ["Mg", 0.8038, 0.4752, 0.643], ["Mg", 0.7548, 0.8308, 0.3391], ["Mg", 0.7213, 0.2377, 0.6965], ["O", 0.9989, 0.9882, 0.0634], ["Mg", 0.7863, 0.8085, 0.8453], ["Mg", 0.2101, 0.3545, 0.1668], ["O", 0.3081, 0.5592, 0.7812], ["In", 0.313, 0.6342, 0.6219], ["O", 0.7116, 0.0736, 0.0251], ["O", 0.1877, 0.2221, 0.0586], ["O", 0.0984, 0.8118, 0.4034], ["O", 0.0858, 0.7757, 0.1598], ["O", 0.7074, 0.9633, 0.2479], ["O", 0.8857, 0.5871, 0.0794], ["O", 0.7171, 0.8702, 0.5018], ["Mg", 0.0661, 0.1335, 0.1268], ["O", 0.8449, 0.9714, 0.8158], ["Mg", 0.5808, 0.1709, 0.0772], ["Mg", 0.981, 0.7385, 0.3011], ["Mg", 0.0653, 0.7477, 0.8291], ["Mg", 0.5028, 0.1416, 0.8247], ["O", 0.3045, 0.7493, 0.2586], ["O", 0.019, 0.3364, 0.4524], ["O", 0.494, 0.8622, 0.6103], ["O", 0.451, 0.1291, 0.9812], ["In", 0.9993, 0.2637, 0.6028], ["Mg", 0.4546, 0.2321, 0.5677], ["O", 0.8325, 0.3929, 0.9567], ["In", 0.2301, 0.6746, 0.1183], ["O", 0.0924, 0.9017, 0.8683], ["O", 0.0428, 0.339, 0.2116], ["In", 0.9912, 0.4982, 0.1859], ["O", 0.5548, 0.394, 0.3471], ["O", 0.1798, 0.6948, 0.9427], ["O", 0.3526, 0.549, 0.3532], ["In", 0.1836, 0.5129, 0.9178], ["Mg", 0.2255, 0.1481, 0.3729], ["O", 0.5826, 0.5644, 0.1141], ["In", 0.2871, 0.405, 0.4495], ["O", 0.4075, 0.4015, 0.5769], ["O", 0.0344, 0.0957, 0.6026], ["Mg", 0.6895, 0.3129, 0.2775], ["O", 0.6639, 0.2212, 0.8464], ["Mg", 0.4399, 0.2965, 0.2575], ["Mg", 0.3462, 0.7095, 0.888], ["Mg", 0.7369, 0.5702, 0.3767], ["Mg", 0.4255, 0.7143, 0.3649], ["Mg", 0.1462, 0.2322, 0.8959], ["Mg", 0.5634, 0.4499, 0.5202], ["O", 0.5847, 0.0058, 0.7729], ["Mg", 0.7128, 0.0583, 0.8619], ["O", 0.1091, 0.2976, 0.7347], ["O", 0.7805, 0.222, 0.3712], ["Mg", 0.2057, 0.6686, 0.3761], ["In", 0.3845, 0.3938, 0.7585], ["O", 0.7144, 0.7989, 0.005], ["O", 0.495, 0.8857, 0.0937], ["O", 0.7179, 0.7399, 0.6994], ["Mg", 0.8709, 0.9921, 0.1778], ["O", 0.0596, 0.5872, 0.3229], ["O", 0.8967, 0.1581, 0.1694], ["O", 0.2972, 0.9987, 0.352], ["O", 0.9426, 0.5601, 0.5918], ["O", 0.8433, 0.6979, 0.397], ["Mg", 0.1208, 0.8788, 0.0286]]}, "run_times": ["r²SCAN and HSE06 on the channel's crystal in our DFT code (8 atoms): 44 s on 16 vCPUs (Intel Xeon).", "melt, quench and vibrations of the glass with PET-MAD, 6 runs (129 atoms): 2,327 to 3,607 s each on 4 vCPUs (AMD EPYC).", "r²SCAN relaxation of the glass in our DFT code, 6 runs (129 atoms): 152 to 751 s each on 16 vCPUs (Intel Xeon).", "levels of the glass in our DFT code, once with HSE06 and twice with dielectric-dependent PBE0, 6 runs (129 atoms): 602 to 876 s each on 16 vCPUs (Intel Xeon).", "melt and quench of the insulator on the channel with PET-MAD, 10 runs (261 atoms): 727 to 1,383 s each on 16 vCPUs (AMD EPYC, Intel Xeon).", "r²SCAN relaxation of the stack in our DFT code, 10 runs (261 atoms): 333 to 827 s each on 16 vCPUs (Intel Xeon)."]}